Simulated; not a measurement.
{"material": "amorphous SiO₂/largely crystalline HfO₂ with an oxide layer of Ba", "family": "dipole layers between amorphous silica and largely crystalline hafnia", "design": {"dopant": "Ba", "codopant": null, "share": 50}, "added_cations_1e14_per_cm2": {"Ba": 7.26}, "method": "Learned potentials made this structure. NEP89 quenched the two films, and PET-MAD relaxed them, and then, with every mass set to 25 u, melted the middle of the stack at 5000 K, held it at 3200 K for 4.5 ps, cooled it to 1400 K in 9 ps and then to 100 K, and relaxed it. r²SCAN at 500 eV (PAW, Γ point, dipole correction) then relaxed it for up to 12 steps, towards 0.12 eV/Å. Atoms tagged 0 stayed where the potentials put them, and those tagged 2 moved as one body. The undoped stacks' and crystalline oxides' values were calculated beforehand in the DFT code, with the same PAW files. A threshold shift is the vacuum step of a blank, which is the same stack with a layer of HfO₂, less this stack's.", "check_against_measurements": "This method missed its check: for six elements, differences between mean shifts were 0.32 V off, where 0.25 was allowed and predicting no change gives 0.44. That supports a large change's direction, and not its size. The other quantities are unchecked. No measured shift was compared for Ba.", "limits": "There is no silicon channel, gate metal or fixed charge, and the layer was put at the interface by hand. The potentials have no explicit long-range electrostatics. PET-MAD's energies favour large dipoles more than r²SCAN's do, so it probably exaggerates differences between layers. The slab's free faces can set its gap. The melt's height is fixed by an assumed volume for each oxide, which the added thickness mostly repeats.", "note": "This is one small glass. Its step scatters from glass to glass by 0.6 to 1.2 V, depending on the layer, so only the mean of many is a prediction. A state's shares are as the DFT code divides it among the atoms, and another division would give other shares.", "zero_of_the_shifts": "The blank only adds HfO₂ to HfO₂, which should shift nothing, yet its vacuum step lies 0.26 ± 0.05 V from that of the stack with no layer, for an unknown cause. So the zero of these shifts is unsure by about that much, and those from the blank were mostly more negative than the measured ones.", "threshold_shift_of_all_cells_V": {"mean": -1.329, "standard_error": 0.079, "cells": 126, "mean_from_the_stack_with_no_layer": -1.066}, "r2SCAN": {"vacuum_step_hafnia_less_silica_eV": -1.179, "slab_gap_eV": 3.78, "highest_filled_state_shares": {"O": 0.94, "Si": 0.04, "Hf": 0.0, "Ba": 0.01}, "lowest_empty_state_shares": {"O": 0.41, "Si": 0.0, "Hf": 0.56, "Ba": 0.02}, "threshold_shift_V": -0.645, "largest_force_left_eV_per_angstrom": 0.063, "dopants": {"Ba": {"effective_coordination_number": 4.91, "oxygen_bond_angstrom": 2.659, "share_of_its_oxygens_on_Si": 0.53, "share_of_its_oxygens_on_Hf": 0.56}}, "Si_O_Si_bridges": 42, "oxygens_on_one_Si": 12, "O_O_bonds": 0}, "structure_from_the_learned_potentials": {"cell_angstrom": [10.5, 10.5, 30.0], "elements": "O Si O O O O O O Si Si O O O Si O O O Si O O Si O O O Si Si O Si Si Si Si O O O O O O Si Si O Si O Si O O O O O Si Si O O O Si O O O Si O O Si O Si O O Si Si O O O O O Hf O O O Hf O O O O O O O O O Hf O Hf O O O O O O O Hf O O O O O Hf O Hf O O O Hf O Hf Hf Hf O O O Hf O Hf Hf O O O Hf Hf O Hf O Hf O O Hf O O O Hf O Hf Hf Hf O Hf O O Ba Ba O O O Ba O O O Ba Ba O Ba Ba O Ba", "tags": "1100001100011111010100011011000110001000100101011100010010010101011010002121112222112222121221221112211112122222121211112112212221221111121221111111111111111111", "positions_angstrom": [[9.068, 2.85, 12.348], [0.773, 1.096, 9.413], [7.84, 9.416, 5.828], [8.157, 5.403, 7.618], [1.144, 0.239, 6.075], [3.814, 4.537, 5.816], [7.372, 8.651, 13.142], [6.954, 0.845, 9.764], [5.002, 1.686, 6.351], [2.759, 5.348, 6.778], [5.724, 2.92, 5.605], [5.627, 0.795, 12.641], [4.631, 10.304, 10.299], [6.434, 3.45, 15.464], [5.541, 6.952, 12.437], [2.693, 6.828, 12.775], [7.448, 3.324, 9.126], [0.071, 2.482, 11.947], [1.737, 1.59, 8.197], [0.509, 7.083, 14.489], [8.158, 5.497, 5.99], [0.932, 2.723, 5.877], [3.029, 6.828, 6.197], [9.332, 5.275, 9.88], [9.479, 6.694, 10.781], [9.995, 9.21, 8.881], [9.794, 8.186, 10.154], [1.502, 10.441, 11.997], [6.322, 9.556, 6.394], [4.019, 7.942, 6.812], [8.679, 4.283, 8.668], [5.085, 5.566, 10.178], [1.173, 3.472, 12.528], [1.177, 5.092, 6.677], [6.14, 9.698, 8.012], [0.122, 8.522, 5.832], [6.684, 8.735, 10.503], [4.744, 5.787, 8.674], [5.435, 4.437, 6.059], [9.903, 0.354, 8.93], [4.144, 7.589, 13.147], [5.652, 0.36, 5.734], [0.051, 3.935, 6.455], [4.329, 7.598, 14.73], [9.838, 3.474, 7.85], [5.191, 2.785, 10.372], [8.956, 8.503, 7.868], [4.119, 9.053, 12.511], [1.118, 7.368, 13.012], [6.19, 2.224, 9.289], [4.578, 7.365, 8.249], [5.369, 8.294, 5.981], [9.338, 4.465, 5.501], [6.848, 7.867, 11.88], [8.583, 6.984, 5.59], [2.973, 9.179, 6.722], [1.427, 10.446, 10.363], [1.333, 9.26, 6.679], [5.412, 1.902, 7.896], [0.434, 2.396, 10.313], [9.041, 8.372, 6.246], [8.006, 2.925, 15.624], [1.845, 1.586, 6.578], [7.995, 6.719, 11.481], [5.596, 4.886, 7.622], [4.429, 0.052, 11.943], [6.077, 9.966, 9.623], [3.397, 1.702, 6.168], [0.176, 6.546, 11.895], [3.217, 5.222, 8.361], [0.969, 8.95, 8.236], [6.674, 5.241, 5.361], [6.518, 7.797, 24.213], [6.296, 4.423, 16.847], [10.474, 6.058, 24.586], [8.09, 4.517, 19.486], [1.123, 2.162, 17.78], [10.194, 3.662, 18.324], [2.416, 9.554, 24.634], [5.221, 9.546, 24.583], [2.734, 4.299, 22.81], [0.015, 4.31, 22.623], [8.666, 8.763, 15.841], [6.6, 6.553, 20.442], [2.416, 6.049, 24.628], [7.99, 0.8, 22.822], [6.516, 0.797, 24.21], [7.662, 9.551, 24.639], [10.047, 4.271, 20.309], [0.021, 0.801, 22.626], [1.21, 8.98, 12.644], [10.466, 2.562, 24.577], [2.74, 0.799, 22.818], [4.182, 9.748, 20.963], [5.271, 7.791, 22.625], [7.993, 7.804, 22.829], [5.188, 2.756, 17.869], [7.131, 2.317, 18.17], [5.37, 2.281, 15.913], [5.264, 4.296, 22.617], [2.41, 2.553, 24.628], [6.656, 9.241, 20.088], [10.358, 0.743, 20.459], [9.388, 2.507, 21.03], [5.954, 0.605, 20.681], [0.023, 7.815, 22.634], [10.102, 0.878, 18.49], [7.987, 4.305, 22.816], [3.854, 6.048, 23.1], [7.657, 2.551, 24.628], [9.105, 6.054, 23.113], [1.266, 4.303, 24.206], [8.306, 3.888, 17.541], [5.27, 0.793, 22.622], [9.175, 9.559, 20.937], [5.219, 6.042, 24.578], [2.921, 0.77, 19.931], [1.408, 2.207, 20.097], [8.253, 7.786, 20.27], [9.888, 7.415, 16.498], [5.215, 2.549, 24.575], [1.469, 10.071, 20.513], [2.429, 0.592, 18.033], [1.272, 7.804, 24.216], [1.267, 0.803, 24.211], [4.016, 7.914, 18.722], [3.856, 9.55, 23.105], [7.662, 6.047, 24.637], [9.1, 2.554, 23.103], [3.837, 6.051, 20.953], [10.472, 9.562, 24.597], [3.851, 2.55, 23.099], [3.811, 2.419, 21.02], [1.042, 7.829, 17.386], [6.212, 4.332, 14.172], [6.517, 4.356, 20.716], [0.775, 2.365, 15.958], [6.512, 4.298, 24.205], [3.107, 4.103, 20.093], [9.109, 9.554, 23.117], [2.741, 7.802, 22.821], [4.955, 7.775, 20.353], [1.364, 5.026, 20.05], [9.346, 6.154, 20.992], [10.399, 4.183, 14.59], [7.994, 10.378, 17.608], [6.687, 2.408, 20.96], [4.94, 1.007, 19.024], [8.967, 5.601, 16.481], [3.008, 3.995, 10.861], [2.925, 0.698, 12.246], [5.108, 4.23, 19.384], [0.283, 0.907, 12.5], [6.796, 4.269, 11.747], [3.054, 8.961, 16.589], [8.925, 7.812, 18.478], [1.366, 7.601, 19.952], [7.948, 0.56, 13.46], [3.061, 3.249, 18.25], [6.701, 6.841, 15.156]]}, "structure_after_r2SCAN": {"cell_angstrom": [10.5, 10.5, 30.0], "elements": "O Si O O O O O O Si Si O O O Si O O O Si O O Si O O O Si Si O Si Si Si Si O O O O O O Si Si O Si O Si O O O O O Si Si O O O Si O O O Si O O Si O Si O O Si Si O O O O O Hf O O O Hf O O O O O O O O O Hf O Hf O O O O O O O Hf O O O O O Hf O Hf O O O Hf O Hf Hf Hf O O O Hf O Hf Hf O O O Hf Hf O Hf O Hf O O Hf O O O Hf O Hf Hf Hf O Hf O O Ba Ba O O O Ba O O O Ba Ba O Ba Ba O Ba", "tags": "1100001100011111010100011011000110001000100101011100010010010101011010002121112222112222121221221112211112122222121211112112212221221111121221111111111111111111", "positions_angstrom": [[9.053, 2.882, 12.294], [0.742, 1.149, 9.396], [7.84, 9.416, 5.828], [8.157, 5.403, 7.618], [1.144, 0.239, 6.075], [3.814, 4.537, 5.816], [7.513, 8.745, 13.07], [7.014, 0.834, 9.725], [5.002, 1.686, 6.351], [2.759, 5.348, 6.778], [5.724, 2.92, 5.605], [5.747, 0.923, 12.674], [4.73, 10.28, 10.368], [7.351, 3.897, 15.524], [5.626, 7.07, 12.394], [2.848, 6.996, 12.826], [7.448, 3.324, 9.126], [0.061, 2.588, 11.905], [1.737, 1.59, 8.197], [0.679, 7.397, 14.413], [8.158, 5.497, 5.99], [0.932, 2.723, 5.877], [3.029, 6.828, 6.197], [9.375, 5.298, 9.869], [9.565, 6.709, 10.791], [9.995, 9.21, 8.881], [9.822, 8.211, 10.163], [1.62, 10.609, 11.946], [6.322, 9.556, 6.394], [4.019, 7.942, 6.812], [8.679, 4.283, 8.668], [5.072, 5.534, 10.175], [1.175, 3.603, 12.401], [1.177, 5.092, 6.677], [6.14, 9.698, 8.012], [0.122, 8.522, 5.832], [6.801, 8.716, 10.446], [4.744, 5.787, 8.674], [5.435, 4.437, 6.059], [9.903, 0.354, 8.93], [4.316, 7.714, 13.226], [5.652, 0.36, 5.734], [0.051, 3.935, 6.455], [4.617, 7.698, 14.79], [9.838, 3.474, 7.85], [5.229, 2.72, 10.389], [8.956, 8.503, 7.868], [4.229, 9.228, 12.701], [1.287, 7.561, 12.931], [6.218, 2.202, 9.282], [4.578, 7.365, 8.249], [5.369, 8.294, 5.981], [9.338, 4.465, 5.501], [6.964, 7.901, 11.853], [8.583, 6.984, 5.59], [2.973, 9.179, 6.722], [1.514, 10.581, 10.327], [1.333, 9.26, 6.679], [5.412, 1.902, 7.896], [0.367, 2.455, 10.261], [9.041, 8.372, 6.246], [8.883, 3.372, 15.836], [1.845, 1.586, 6.578], [8.097, 6.727, 11.515], [5.596, 4.886, 7.622], [4.555, 0.157, 11.988], [6.143, 9.953, 9.623], [3.397, 1.702, 6.168], [0.318, 6.648, 11.88], [3.217, 5.222, 8.361], [0.969, 8.95, 8.236], [6.674, 5.241, 5.361], [7.377, 8.655, 24.146], [7.08, 4.959, 16.811], [11.334, 6.917, 24.519], [8.92, 5.319, 19.508], [1.967, 2.955, 17.724], [11.03, 4.446, 18.314], [3.276, 10.413, 24.567], [6.08, 10.404, 24.516], [3.594, 5.158, 22.743], [0.875, 5.168, 22.556], [9.116, 9.353, 15.69], [7.407, 7.417, 20.342], [3.276, 6.907, 24.56], [8.85, 1.658, 22.755], [7.376, 1.656, 24.143], [8.522, 10.409, 24.572], [10.896, 5.128, 20.289], [0.881, 1.66, 22.559], [1.347, 9.132, 12.516], [11.326, 3.42, 24.51], [3.6, 1.658, 22.751], [5.026, 10.588, 20.921], [6.131, 8.65, 22.558], [8.853, 8.663, 22.762], [5.94, 3.468, 17.866], [7.879, 2.995, 18.356], [6.263, 2.748, 15.95], [6.123, 5.154, 22.55], [3.27, 3.412, 24.561], [7.478, 10.104, 20.019], [11.19, 1.575, 20.404], [10.242, 3.351, 20.972], [6.825, 1.509, 20.605], [0.883, 8.674, 22.567], [10.917, 1.688, 18.433], [8.847, 5.164, 22.75], [4.714, 6.907, 23.033], [8.517, 3.409, 24.561], [9.965, 6.913, 23.046], [2.126, 5.161, 24.139], [9.114, 4.548, 17.659], [6.129, 1.651, 22.555], [10.001, 10.41, 20.869], [6.079, 6.9, 24.511], [3.737, 1.566, 19.903], [2.248, 3.003, 20.052], [9.044, 8.648, 20.212], [10.415, 8.062, 16.371], [6.075, 3.408, 24.508], [2.284, 10.864, 20.47], [3.232, 1.354, 17.995], [2.132, 8.663, 24.149], [2.127, 1.662, 24.144], [4.779, 8.787, 18.642], [4.716, 10.408, 23.038], [8.522, 6.906, 24.57], [9.96, 3.413, 23.036], [4.71, 6.881, 20.878], [11.332, 10.421, 24.53], [4.71, 3.408, 23.032], [4.65, 3.278, 20.957], [1.635, 8.65, 17.053], [7.224, 4.754, 14.204], [7.299, 5.232, 20.68], [1.672, 3.12, 15.893], [7.372, 5.157, 24.138], [3.953, 4.962, 20.042], [9.969, 10.413, 23.05], [3.601, 8.66, 22.754], [5.752, 8.656, 20.268], [2.21, 5.884, 19.962], [10.182, 7.021, 20.919], [10.835, 4.64, 14.506], [8.84, 11.201, 17.448], [7.508, 3.306, 21.006], [5.694, 1.782, 19.011], [9.55, 6.231, 16.552], [3.02, 3.838, 10.704], [3.048, 0.848, 12.205], [5.938, 5.04, 19.296], [0.391, 1.04, 12.483], [6.803, 4.283, 11.778], [3.728, 9.718, 16.403], [9.694, 8.621, 18.41], [2.073, 8.464, 19.68], [8.13, 0.61, 13.444], [3.886, 4.037, 18.209], [7.128, 7.228, 15.231]]}, "run_times": ["melt and quench of 2 cells with the learned potential PET-MAD, 64 runs (160 atoms): 2,282 to 7,462 s each on 4 vCPUs (AMD EPYC, Intel Xeon).", "r²SCAN relaxation, 126 runs (160 atoms): 100 to 864 s each on 16 vCPUs (AMD EPYC, Intel Xeon).", "HSE06 single point, 4 runs (160 atoms): 441 to 710 s each on 16 vCPUs (AMD EPYC, Intel Xeon)."]}